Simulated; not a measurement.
{"formula": "CaMnSn", "space_group": "P4/nmm", "property": "surface energy and band edges", "of": {"face": "(0 0 1)", "termination": "Ca, with Sn at 0.74 Å beneath it as cut"}, "method": {"name": "r²SCAN on a slab, with HSE06 for the band edges that are marked so", "program": "dft", "known_error": "Magnets with a gap are untested, and on ten faces of other crystals ionisation energies were on average 0.8 eV too low in r²SCAN and 0.4 eV off in HSE06, and up to 1.7 and 1.1 too low."}, "notes": ["The slab was started in the crystal's magnetic order, and no other was tried at the face.", "The moments are sizes, for each element's outermost atoms, however deep those lie. Each is within a sphere whose radius is about 0.4 of its atom's shortest bond, so a change in that bond at the face changes the value by that alone.", "The cut breaks 9.8 Ca–Sn (3.32 Å) bonds per nm², besides 19.7 Ca–Ca (4.10 Å) contacts, for the two new faces together.", "The slab's atoms weren't shaken in DFT, so any distortion that orders the orbitals at the face may have been missed. In our tests with a U on six faces whose ions have a choice of orbitals, shaking lowered two surface energies, by 12 and 23%.", "The slab is bare and stoichiometric. A learned potential (PET-OMat) chose its cut and starting positions, from which r²SCAN relaxed it, with its middle held. A reconstruction may have been missed.", "The values leave out spin–orbit coupling.", "The remaining notes are on the crystal's structure and ground state.", "r²SCAN can choose the wrong magnetic order, or give one to a crystal that really has none."], "caution": "Some of these results are doubtful; see the notes after them.", "structure": {"origin_choice": 2, "cell": {"a": 4.507, "c": 7.428}, "sites": [["Ca", "2c", 0.25, 0.25, 0.3267], ["Mn", "2a", 0.75, 0.25, 0], ["Sn", "2c", 0.25, 0.25, 0.7737]], "relaxed_in": "r²SCAN", "starting_structure": "a measured one from the Crystallography Open Database", "slab": {"atoms": 24, "thickness_A": 29.7, "surface_cell": {"a": 4.51, "b": 4.51, "gamma": 90.0}}}, "values": {"surface_energy_J_per_m2": 0.47, "ionisation_energy_eV": 2.64, "electron_affinity_eV": 2.35, "ionisation_energy_hse06_eV": 2.74, "electron_affinity_hse06_eV": 2.26, "gap_at_face_eV": 0.29, "tensile_surface_stress_averaged_over_directions_N_per_m": 0.5, "outer_atoms_move_out_from_slab_middle_A": {"Ca": -0.11}, "moment_within_spheres_of_topmost_atoms_μB": {"Mn": 4.12}, "their_moment_within_spheres_in_the_crystal_μB": {"Mn": 4.13}}, "ground_state": {"method": "r²SCAN", "program": "dft", "energy_above_hull_meV_per_atom": 0, "magnetic_order": "antiferromagnetic"}, "notes_on_the_results": {"notes": ["Those differ slightly, which adds to the error of any difference between the runs, and can by itself fail a check.", "The remaining notes are on the crystal's structure and ground state.", "Calculated moments can open a gap as narrow as this crystal's in one that is really a metal, as r²SCAN's do in TaSe₂, though a real gap may also be wider."]}, "run_times": {"this_property": ["The learned potential PET-OMat, first guess at the structure, which DFT may not use (12 atoms): 11 s on 4 vCPUs (AMD EPYC).", "The learned potential PET-OMat, screening and relaxations of candidate slabs, 3 runs (at most 96 atoms): from 57 s (1 face) to 2.7 min (12 faces) on 16 vCPUs (AMD EPYC), summing to 5.0 min.", "r²SCAN relaxation in a fixed cell, 12 runs (spin-polarised, cell with vacuum): from 17 s (12 atoms, 25 k-points, 5 steps) to 5.3 min (60 atoms, 24 k-points, 4 steps) on 16 vCPUs (AMD EPYC), summing to 22 min.", "r²SCAN single point, 5 runs (12 atoms, spin-polarised): from 19 s (147 k-points) to 33 s (112 k-points) on 4 vCPUs (AMD EPYC), summing to 2.1 min.", "r²SCAN single point, 15 runs (spin-polarised): from 22 s (36 atoms, 4 k-points, cell with vacuum) to 6.4 min (60 atoms, 48 k-points, cell with vacuum) on 16 vCPUs (AMD EPYC), summing to 23 min.", "r²SCAN single point with band energies, 3 runs (spin-polarised, cell with vacuum): from 55 s (24 atoms, 49 k-points, bands at 28 k-points) to 3.1 min (60 atoms, 14 k-points, bands at 18 k-points) on 16 vCPUs (AMD EPYC), summing to 7.1 min.", "r²SCAN single point with band energies, 2 runs (12 atoms, bands at 1 k-point, spin-polarised): 11 s (36 k-points) and 16 s (98 k-points) on 4 vCPUs (AMD EPYC).", "HSE06 single point with band energies, 2 runs (12 atoms, 36 k-points, spin-polarised): 45 s (bands at 3 k-points) and 49 s (bands at 4 k-points) on 16 vCPUs (AMD EPYC).", "HSE06 single point (12 atoms, 36 k-points, spin-polarised): 89 s on 16 vCPUs (AMD EPYC).", "HSE06 single point, 5 runs (spin-polarised, cell with vacuum): from 61 s (12 atoms, 16 k-points) to 10 min (36 atoms, 10 k-points) on 16 vCPUs (AMD EPYC), summing to 32 min.", "Together these used 25 vCPU-hours.", "These runs were for 5 cuts of its faces together."]}}